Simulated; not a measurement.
{"formula": "C17H13NO", "space_group": "P-1", "property": "refractive index and optical absorption", "method": {"name": "r²SCAN+rVV10 by independent particles, moved to HSE06's gap, without excitons, local fields, phonons or spin–orbit coupling", "program": "dft", "known_error": "In our tests on three crystals of molecules or rare-gas atoms the refractive index was 6 to 9% too high, partly because their relaxed cells are denser than the measured ones."}, "notes": ["Local fields, which are strong in a molecule or a molecular ion, would lower the index most along its bonds, and can halve the birefringence, though they hardly changed a carbonate's.", "The onsets rest on HSE06's gap, which is too narrow in such crystals, and leave out excitons, which lower a real edge and so take back much of that error, or reverse it. In our two tests, that gap lay 0.3 and 0.4 eV above the measured edge of absorption.", "Coordinates of k are in the reciprocal axes of the conventional cell.", "The remaining notes are on the crystal's structure and ground state.", "In a crystal of molecules, the gap in r²SCAN+rVV10 was typically 35 to 45% narrower than by G₀W₀ in our tests."], "caution": "The crystal's structure or ground state is in some doubt; see the notes after the results.", "structure": {"cell": {"a": 7.455, "b": 8.826, "c": 9.43, "alpha": 94.23, "beta": 86.3, "gamma": 108.41}, "sites": [["C", "2i", 0.0878, 0.2644, 0.518], ["C", "2i", 0.104, 0.1665, 0.3993], ["C", "2i", 0.1921, 0.4261, 0.5228], ["C", "2i", 0.2217, 0.7037, 0.119], ["C", "2i", 0.2213, 0.2284, 0.2818], ["C", "2i", 0.2286, 0.1215, 0.1558], ["C", "2i", 0.2382, 0.8688, 0.0799], ["C", "2i", 0.2203, 0.3256, 0.9944], ["C", "2i", 0.2502, 0.1735, 0.0174], ["C", "2i", 0.2785, 0.9125, 0.9355], ["C", "2i", 0.2826, 0.0684, 0.9025], ["C", "2i", 0.3138, 0.4882, 0.4083], ["C", "2i", 0.3096, 0.8044, 0.826], ["C", "2i", 0.3295, 0.3904, 0.2889], ["C", "2i", 0.3149, 0.1099, 0.7593], ["C", "2i", 0.3446, 0.8498, 0.6879], ["C", "2i", 0.3459, 0.0026, 0.6549], ["H", "2i", 0.0222, 0.0414, 0.3933], ["H", "2i", 0.0067, 0.7859, 0.3929], ["H", "2i", 0.1138, 0.6136, 0.0585], ["H", "2i", 0.1798, 0.5019, 0.6163], ["H", "2i", 0.1863, 0.692, 0.2321], ["H", "2i", 0.1347, 0.3646, 0.0811], ["H", "2i", 0.3546, 0.6776, 0.0945], ["H", "2i", 0.3054, 0.6854, 0.8512], ["H", "2i", 0.3149, 0.2269, 0.7328], ["H", "2i", 0.4005, 0.6127, 0.412], ["H", "2i", 0.37, 0.7672, 0.6042], ["H", "2i", 0.3671, 0.0355, 0.545], ["H", "2i", 0.4314, 0.4396, 0.2036], ["O", "2i", 0.2736, 0.406, 0.8905], ["N", "2i", 0.2161, 0.9698, 0.1842]], "relaxed_in": "r²SCAN+rVV10", "starting_structure": "a measured one from the Crystallography Open Database"}, "values": {"refractive_index_at_long_wavelengths": 1.93, "electronic_permittivity": 3.72, "refractive_index_at_589_nm": 2.05, "refractive_index_at_589_nm_by_polarisation": {"at 16° from a": 1.61, "at 14° from b": 2.13, "at 21° from c": 2.33}, "birefringence_at_long_wavelengths": 0.585, "birefringence_at_589_nm": 0.728, "abbe_number": 8.7, "onset_of_direct_absorption_at_1_per_μm_eV": 3.04, "onset_above_band_gap_eV": 0.12, "onset_of_direct_absorption_at_10_per_μm_eV": 3.21, "direct_absorption_at_589_nm_per_μm": 0, "efficiency_of_an_ideal_solar_cell_0.5_μm_thick_by_direct_absorption_percent": 4.3}, "ground_state": {"method": "r²SCAN+rVV10", "program": "dft", "energy_above_hull_meV_per_atom": 187, "magnetic_order": "none"}, "notes_on_the_results": {"notes": ["Every transition is moved up by 0.62 eV, which makes the least direct gap 2.93 eV, as in HSE06. That is also its band gap, to within 0.02 eV.", "The transition across r²SCAN+rVV10's least direct gap, at the zone-boundary point k = (0.5, 0, 0), is forbidden or nearly so: its Kane energy 2|p|²/m is under 0.01 eV. The first transition at that point whose mean Kane energy is 1 eV or more lies 1.43 eV higher.", "Some polarisation reaches 1 per μm at 2.99 eV, and at 3.40 eV all of them do, a spread of 0.41 eV. The first polarisation lies at 45° from c and the last nearly perpendicular to the bc plane, 52° apart.", "Up to 10 eV, the mean ε₂, smoothed by 0.1 eV, has peaks of 3.6 at 3.5 eV, 5.3 at 4.5 eV, 3.2 at 6.2 eV and 1.1 at 7.9 eV.", "Sunlight (AM1.5G) offers 2.3 mA/cm² above the band gap of 2.92 eV, of which a film 500 nm thick on a mirror, with no reflection at its front, absorbs 1.8. With only the radiative loss of a perfect absorber with that gap, a film's efficiency would be 4.3%.", "The remaining notes are on the crystal's structure and ground state.", "Its volume ends 9% smaller and its cell's a ends 12% shorter than in the measured structure from which it began. The calculation leaves out thermal and zero-point expansion."]}, "run_times": {"this_property": ["HSE06 single point with band energies (64 atoms, 3×3×3 k-mesh, bands at 7 k-points): 53 s on 32 vCPUs (Intel Xeon).", "r²SCAN+rVV10 single point with independent-particle optics (64 atoms, 36 k-points, 239 bands, k·p interpolation between the k-points): 81 s on 16 vCPUs (Intel Xeon).", "r²SCAN+rVV10 single point with independent-particle optics (64 atoms, 36 k-points, 1 k-point for the optics, 82 empty bands): 24 s on 16 vCPUs (AMD EPYC).", "Together these used 56 vCPU-minutes."]}}